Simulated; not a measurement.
{"formula": "Tm2YbS4", "space_group": "Pnma", "property": "magnetic moments under pressure", "method": {"name": "r²SCAN, from cells of slightly less and more volume with the shape and atoms relaxed, at 0 K", "program": "our DFT code", "known_error": "In our tests of r²SCAN on three strongly magnetic metals, the net moment's fall with pressure was within 12% of the measured one in two of them, but three times too small in YFe₂, and in 29 crystals whose d ln m/d ln V was 1 or more, another meta-GGA found no magnetic order in half, and typically differed by a factor of two in the rest; none of those tests used our PAW files with 4f in the core."}, "notes": ["The values leave out spin–orbit coupling.", "The remaining notes are on the crystal's structure and ground state.", "Tm is calculated as trivalent, with its 4f electrons held in the core, so their moment and levels are left out. Its PAW file is pslibrary's, regenerated with an added f projector that was set by agreement with VASP.", "r²SCAN binds trivalent Yb too weakly, by about 0.6 eV for each Yb atom beyond its usual error, and divalent YbCl₂ by 0.4, in our tests against measurement.", "The ground state's values with spin–orbit coupling are our DFT code's without it, plus the changes that VASP finds in r²SCAN, since our DFT code can't add it with our PAW files that hold 4f electrons in the core."], "caution": "The crystal's structure or ground state is in some doubt; see the notes after the results.", "structure": {"cell": {"a": 12.743, "b": 3.817, "c": 12.891}, "sites": [["Tm", "4c", 0.1083, 0.25, 0.0813], ["Tm", "4c", 0.1465, 0.25, 0.7017], ["Yb", "4c", 0.3692, 0.25, 0.9163], ["S", "4c", 0.0331, 0.25, 0.8811], ["S", "4c", 0.2164, 0.25, 0.2632], ["S", "4c", 0.2555, 0.25, 0.5237], ["S", "4c", 0.4714, 0.25, 0.1161]], "relaxed_in": "r²SCAN", "starting_structure": "a calculated one from the Materials Project"}, "values": {"log_moment_slope_with_log_volume": null, "hydrostatic_bulk_modulus_GPa": 73.5}, "ground_state": {"method": "r²SCAN", "program": "our DFT code", "energy_above_hull_meV_per_atom": 0, "magnetic_order_without_the_4f_moments_of_Tm": "ferromagnetic", "kind_of_order_is_decided_in_this_method": false}, "notes_on_the_results": {"notes": ["With 2% less and more volume (steps of 0.02 in ln V), and the shape and atoms relaxed, in the same magnetic order, the pressure changes by +1.53 and −1.41 GPa, which is a bulk modulus of 73.5 GPa. Each 1% of volume changes a by 0.33%, b by 0.30% and c by 0.37%.", "The moments are too weak for a slope, at 0.012 μB per atom. From the squeezed cell to the stretched one, the integral of the spin density's size is 0.013, 0.012 and 0.010 μB per atom.", "The remaining notes are on the crystal's structure and ground state.", "The magnetic order is undecided, since no order with opposed spins was tried. DFT often gives a metal weak moments, outside its 4f shells, that the real one lacks, so this one's may not be real. In the real crystal, ordered 4f spins can induce such weak moments, and set their order.", "r²SCAN puts ytterbium's filled 4f states too high, which often closes a gap, and then makes its magnetic order unreliable. In that functional the crystal's electrons nearly fill whole bands, so the real one may well be a semiconductor.", "Spin–orbit coupling takes the ground state's density of states at the Fermi level from 0.34 to 0.65 per eV per atom. So large a change may come from a sharp peak, and is then unreliable.", "The moments vanish in a run with spin–orbit coupling, so the magnetic order that is given may exist only without it.", "Its moment on Yb probably comes from its 4f states lying too high, since divalent Yb has none."]}, "run_times": {"this_property": ["Our DFT code, r²SCAN relaxation in a fixed cell, 6 runs (28 atoms, 144 k-points, spin-polarised): from 3.0 min (3 steps) to 14 min (5 steps) on 16 vCPUs, summing to 46 min."]}}